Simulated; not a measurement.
{"formula": "Rb3Sb", "space_group": "P6_3/mmc", "property": "point defect", "of": {"defect": "interstitial Sb"}, "method": {"name": "r²SCAN+rVV10 supercell at one k-point, searched from several starting structures in PBEsol, corrected for its size, and set against HSE06's band edges", "program": "VASP 6.6.1, with our DFT code for the band edges and the permittivity, and pydefect 0.10.1 for the correction"}, "notes": ["Charges from −1 to −3 were calculated, in a supercell of 48 atoms whose images lie 10.9 Å apart. There, at one mean-value k-point, away from Γ, VASP relaxed ten defect structures with PBEsol, and then, with r²SCAN+rVV10, the best at each charge that the defect held. A relaxation stops, often at its first step in the second functional, once it is predicted to gain under 4 meV more in the first or 8 meV in the second, and that gain is counted. One that runs out of steps may have up to 50 meV left. The size correction (after Kumagai and Oba) uses a static permittivity of 9.8 to 15.9 by axis.", "Each charge's spin was chosen at a k-point that splits degenerate levels, and in PBEsol unless another came close there, so a higher one may be the true one. Only its likeliest places were calculated, so a lower one may have been missed. Only the nearest neighbours are listed, so longer bonds may be left out."], "caution": "Some of these results are doubtful; see the notes after them.", "structure": {"cell": {"a": 6.306, "c": 11.124}, "sites": [["Rb", "2b", 0, 0, 0.25], ["Rb", "4f", "1/3", "2/3", 0.5837], ["Sb", "2c", "1/3", "2/3", 0.25]], "relaxed_in": "r²SCAN+rVV10", "starting_structure": "a calculated one from the Materials Project"}, "values": {"stable_charges": null, "transition_levels": null, "formation_energy_with_fermi_level_at_valence_band_top_eV": null, "formation_energy_with_fermi_level_in_mid_gap_eV": null}, "ground_state": {"method": "r²SCAN+rVV10", "program": "our DFT code", "energy_above_hull_meV_per_atom": 0, "magnetic_order": "none"}, "notes_on_the_results": {"notes": ["The band edges are HSE06's, by our DFT code, 0.6 eV apart. Aligned by the mean electrostatic potential, HSE06's valence-band top lies 0.20 eV below r²SCAN+rVV10's, and its conduction-band bottom 0.05 eV above r²SCAN+rVV10's, whose gap is 0.40 eV with the supercell's settings. These values leave out spin–orbit coupling, which narrows the ground state's gap by 0.03 eV. Unless it is said below, a deep level stays put while those edges move, so its depth changes by that edge's shift.", "The defect's levels aren't settled, since at a charge of −1 and −3 the whole cell rearranged. Started from the same rearrangement, the perfect supercell gains nothing that matters in PBEsol, so the rearrangement is the defect's own, and reaches too far for this cell.", "The study goes on without counting those runs of the defect, so none of the numbers below is settled. That leaves no calculated state at a charge of −1, though one there may be stable. It may lie far lower, so any formation energy below may be far too high, and any charge beyond those that were calculated is a guess. As the Fermi level rises through the gap, the defect's charge goes from 0 to −1, then −2. (0/−1) isn't settled: at a charge of 0, a further hole may well be held like the one before it, but this method can't show by how much. (−1/−2) isn't settled: at a charge of −1, a state that holds its hole may be missing. It isn't known whether the defect can turn positive.", "At a charge of −2, with one unpaired electron and 54% of the atoms' spin on one Sb, it has 8 Rb at 3.31 to 3.55 Å.", "Formation energy, not settled: 3.24 eV with the Fermi level in mid-gap (3.50 eV or less at the valence-band top and 2.59 eV at the conduction-band bottom), under the conditions of growth that favour the defect most, with a chemical potential, counted from the element at 0 K, of −0.83 eV for Sb, in equilibrium with solid Rb₂Sb (structure by analogy). Under the conditions that favour it least, it costs 1.23 eV more.", "At a charge of −1 and −3 at least one starting structure didn't settle, or rearranged the whole cell, and is left out.", "These further numbers aren't settled. A state at a charge of −1 isn't counted, since the whole cell rearranged. If it is counted, then by r²SCAN+rVV10's own states, at −1, −2 and −3, (−1/−2) lies 1.88 eV inside the conduction band, and the charge is −1 throughout the gap. The formation energy in mid-gap is then 1.03 eV, under the conditions of growth that favour the defect most.", "Another form of this crystal is 3 meV per atom lower, so this one may be unstable to a distortion that this supercell can't hold.", "The remaining notes are on the crystal's structure and ground state.", "In r²SCAN+rVV10, a gap as narrow as this crystal's is often half the real one, or less."], "on_the_method": {"known_error": "This sort of defect wasn't checked systematically, but donors' levels deeper than 0.1 eV were 0.4 eV from measured ones on average, and anion vacancies' 0.6 eV; formation energies were 0.5 eV off for Schottky and Frenkel pairs, nearly all in halides, and a like calculation of neutral oxygen vacancies was 0.8 eV off."}}, "run_times": {"this_property": ["Our DFT code, r²SCAN single point, 2 runs (8 atoms): 7 s (32 k-points) and 16 s (144 k-points) on 4 vCPUs (AMD EPYC).", "Our DFT code, r²SCAN single point with band energies, 2 runs (8 atoms, 75 k-points): 15 s (bands at 39 k-points) and 23 s (bands at 56 k-points) on 4 vCPUs (AMD EPYC).", "Our DFT code, HSE06 single point with band energies (8 atoms, 75 k-points, bands at 3 k-points): 1.8 min on 16 vCPUs (AMD EPYC).", "Our DFT code, r²SCAN single point with band energies (8 atoms, 75 k-points, bands at 4 k-points): 8 s on 4 vCPUs (AMD EPYC).", "Our DFT code, r²SCAN DFPT Γ-point phonons, permittivity and Born charges with their ground state (8 atoms, 144 k-points, further k-points of its own for the field's response): 70 s on 16 vCPUs (AMD EPYC).", "Our DFT code, r²SCAN DFPT Γ-point phonons with their ground state (8 atoms, 600 k-points): 84 s on 16 vCPUs (AMD EPYC).", "pydefect, finite-size charge corrections, 13 runs: 2 to 3 s each on 4 vCPUs (Intel Xeon), summing to 29 s.", "Its runs, timed or not, include those on the perfect crystal, and any on an element, but not those behind its hull of competing phases."]}}